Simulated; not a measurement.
{"formula": "C17H16N2", "space_group": "I4_1", "property": "orbital make-up of the electronic states", "method": {"name": "r²SCAN+rVV10, with Löwdin's projections of the states", "program": "our DFT code", "known_error": "In our tests on 61 crystals, our DFT code and VASP agreed within 0.05 eV on a centre and 1 point on a share nine times in ten, but another choice of orbitals often changes a share by 10 to 60% of itself, and typically moves a centre by 0.1 eV, or by 0.3 for an early metal's d and 0.7 for a metal's p."}, "notes": ["Our DFT code projects the states on free atoms' orbitals, made orthogonal by Löwdin's method, and our own script averages over energy, so counts and shares are approximate.", "A shell's centre is the mean energy of the middle 80% of its filled states, over all its element's atoms, and its marks are the means around their 10% and 90% points. Its count includes its share of the bonds, so a formally empty shell has one too.", "What a shell has below the lowest energy that is counted, as in the 2s bands of N, O and F, is left out, so its count can be short.", "Energies are from the valence-band top, and states are counted down to −12 eV. A shell may have gaps between its marks, so its centre is a mean and needn't be a level. Weight in a distant band can pull a mark far out, and the centre too.", "The shares of the highest filled and the lowest empty state are means over any states that are degenerate with them. Those within 0.3 eV can differ, since a flatter band nearby can outweigh that state.", "The rest of the states lies in shells that aren't named, such as most elements' outer s, or in no orbital, as between the atoms.", "The remaining notes are on the crystal's structure and ground state.", "In a crystal of molecules, the gap in r²SCAN+rVV10 was typically 35 to 45% narrower than by G₀W₀ in our tests."], "values": {"filled_shells": {"C 2p": {"electrons_per_atom": 2.9, "centre_eV": -4.2, "lower_mark_eV": -8.8, "upper_mark_eV": -0.6}, "H 1s": {"electrons_per_atom": 0.7, "centre_eV": -4.82, "lower_mark_eV": -8.9, "upper_mark_eV": -2.5}, "N 2p": {"electrons_per_atom": 3.6, "centre_eV": -2.66, "lower_mark_eV": -8.1, "upper_mark_eV": -0.3}}, "shares_within_0.3_eV_of_the_valence_band_top_percent": {"C 2p": 77, "N 2p": 20, "H 1s": 1, "the rest": 3}, "shares_within_0.3_eV_of_the_conduction_band_bottom_percent": {"C 2p": 50, "N 2p": 43, "H 1s": 1, "the rest": 6}, "shares_of_the_highest_filled_state_percent": {"C 2p": 81, "N 2p": 16, "H 1s": 1, "the rest": 3}, "shares_of_the_lowest_empty_state_percent": {"C 2p": 51, "N 2p": 42, "H 1s": 2, "the rest": 6}}, "structure": {"cell": {"a": 10.194, "c": 13.411}, "sites": [["C", "4a", 0, 0, 0], ["C", "8b", 0.0052, 0.6595, 0.4913], ["C", "8b", 0.0054, 0.1712, 0.6536], ["C", "8b", 0.0059, 0.5731, 0.404], ["C", "8b", 0.0119, 0.1235, 0.936], ["C", "8b", 0.08, 0.8547, 0.575], ["C", "8b", 0.0807, 0.366, 0.5703], ["C", "8b", 0.0853, 0.7707, 0.4938], ["C", "8b", 0.0863, 0.2808, 0.651], ["H", "8b", 0.009, 0.1056, 0.7171], ["H", "8b", 0.0195, 0.21, 0.9837], ["H", "8b", 0.075, 0.8665, 0.8893], ["H", "8b", 0.0503, 0.1462, 0.3173], ["H", "8b", 0.0997, 0.1181, 0.8896], ["H", "8b", 0.0585, 0.6412, 0.8264], ["H", "8b", 0.151, 0.7903, 0.432], ["H", "8b", 0.1539, 0.3007, 0.7117], ["N", "8b", 0.0109, 0.6154, 0.3137]], "relaxed_in": "r²SCAN+rVV10", "starting_structure": "a measured one from the Crystallography Open Database"}, "ground_state": {"method": "r²SCAN+rVV10", "program": "our DFT code", "energy_above_hull_meV_per_atom": 173, "magnetic_order": "none"}, "notes_on_the_results": {"notes": ["The remaining notes are on the crystal's structure and ground state.", "Its volume ends 11% smaller than in the measured structure from which it began. The calculation leaves out thermal and zero-point expansion."]}, "run_times": {"this_property": ["Our DFT code, r²SCAN+rVV10 single point with density of states (70 atoms, 4×4×4 k-mesh, 8×8×8 k-mesh for the density of states): 4.3 min on 16 vCPUs (Intel Xeon)."]}}